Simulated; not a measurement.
{"material": "amorphous Si₉₁B₉ oxynitride with 71% N", "family": "silicate glasses and oxynitrides", "design": {"base": "Si", "second": "B", "second_percent": 9, "third": null, "third_percent": 0, "fourth": null, "fourth_percent": 0, "nitrogen": 71}, "nominal_atomic_percent": {"B": 3.68, "N": 41.94, "O": 17.13, "Si": 37.25}, "method": "One cell of this glass, which learned potentials quenched from the melt and DFT then relaxed. One cell's values scatter about the glass's. Springs kept the hot anions from pairing. So fast a quench leaves more disorder than a real glass has, and the composition may really crystallise or unmix. VASP then calculated the cells in r²SCAN+rVV10 at one k-point, without spin. A learned potential proposes how the ions follow a strain or a field, and directions in which it slides are pinned. That can leave one cell's modulus a fifth too high. The moduli are Voigt's averages, an upper bound. Neighbours are counted within 1.32 times the cation's usual distance to its three nearest anions, and their means are over the cations. The mean bond length averages each kind of bond's median. The formation energy is from the elements' crystals and molecules, with no correction. The electrons' responses are plain r²SCAN's. The spectrum is of independent electrons on a finer mesh, with the empty bands raised by HSE06's shift. Tauc's line is fitted where α is 30,000 to 200,000 per cm, and no gap is given where it ends well below the cells' lowest transitions. The index is at 633 nm, from ε∞ in a finite field, with that spectrum's dispersion.", "check_against_measurements": {"summary": "Against measurements on dense films and bulk glasses of oxides and oxynitrides, this method's mean error, and its root-mean-square error in a change, were: density 1% low and 5% (45 cases); Young's modulus 18% low and 21% (29 cases); index 1% high and 3% (34 cases); dielectric constant κ 3% low and 37% (76 cases); Tauc gap 13% low and 23% (31 cases, and 1 with no value). Over amorphous materials of all sorts, they were 1% high and 2% for 50 bond lengths, and 1% high and 13% for 53 coordination numbers. No formation energy or thermal conductivity was compared.", "properties": {"density": {"bar": "met", "least_change_taken_as_resolved": "12%"}, "Young's modulus": {"bar": "missed, with an error in a change of 21% (23% among films), against a bar of 11% and 64% for predicting no change", "least_change_taken_as_resolved": "26%"}, "refractive index": {"bar": "missed, with an error in a change of 4.1% among films, against a bar of 3.5% and 19% for predicting no change", "least_change_taken_as_resolved": "7%"}, "dielectric constant κ": {"bar": "missed, with an error in a change of 37% (45% among films), against a bar of 15% and 90% for predicting no change", "least_change_taken_as_resolved": "57%"}, "Tauc gap": {"bar": "missed, with an error in a change of 23%, against a bar of 9% and 39% for predicting no change", "least_change_taken_as_resolved": "26%"}, "mean bond length": {"bar": "missed, with an error in a change of 2.7% among films, against a bar of 2% and 22% for predicting no change", "least_change_taken_as_resolved": "4%"}, "mean coordination number": {"bar": "missed, with an error in a change of 13% (15% among films), against a bar of 10% and 69% for predicting no change", "least_change_taken_as_resolved": "17%"}}}, "caution": "Some of these results are doubtful; see the notes after them.", "atoms_in_the_cell": {"B": 4, "N": 42, "O": 17, "Si": 37}, "density_g_per_cm3": 2.753, "youngs_modulus_gpa": 189.969, "mean_coordination": 3.878, "mean_bond_length_angstrom": 1.698, "formation_energy_ev_per_atom": -1.504, "bulk_modulus_gpa": 120.969, "shear_modulus_gpa": 76.708, "failures": [], "structure_from_the_learned_potential": {"cubic_cell_side_angstrom": 10.595, "positions_angstrom": {"B": [[5.329, 2.841, 2.707], [9.678, 1.542, 6.138], [4.2, 5.117, 9.241], [7.542, 5.779, 2.274]], "N": [[9.268, 8.239, 4.527], [2.187, 0.575, 6.41], [10.266, 6.952, 6.302], [3.183, 5.744, 8.425], [3.986, 0.043, 0.768], [2.254, 8.346, 7.605], [1.457, 7.253, 3.935], [0.69, 10.04, 4.358], [6.283, 0.973, 10.266], [2.696, 5.484, 1.737], [9.321, 0.121, 6.151], [8.543, 4.2, 4.797], [8.525, 0.217, 3.346], [7.972, 8.684, 7.332], [7.819, 4.52, 1.999], [0.015, 2.171, 5.21], [2.379, 8.962, 2.137], [5.149, 9.015, 3.164], [0.114, 0.709, 1.409], [7.199, 7.005, 2.571], [6.003, 10.47, 5.025], [3.916, 0.511, 8.658], [4.729, 7.672, 1.256], [0.555, 6.384, 8.982], [5.502, 3.761, 3.844], [6.713, 4.254, 6.423], [8.484, 2.096, 0.926], [10.035, 2.787, 2.714], [5.992, 1.501, 2.572], [1.566, 1.38, 9.726], [2.623, 7.511, 10.36], [4.215, 5.028, 6.128], [6.836, 0.591, 7.695], [7.18, 1.92, 5.073], [3.187, 9.209, 4.941], [4.498, 2.926, 1.491], [1.364, 9.687, 10.209], [0.204, 5.185, 3.878], [2.632, 3.022, 7.641], [0.138, 7.403, 1.054], [9.227, 4.896, 7.558], [9.156, 0.366, 9.333]], "O": [[5.716, 9.052, 8.763], [2.814, 4.636, 4.092], [1.784, 3.059, 1.58], [10.01, 4.73, 0.428], [1.326, 5.066, 6.675], [5.371, 8.301, 6.144], [7.702, 6.569, 5.879], [4.785, 6.416, 3.78], [9.165, 2.224, 7.176], [6.044, 6.555, 7.862], [8.081, 3.01, 9.248], [1.962, 1.55, 3.565], [0.202, 3.393, 8.929], [4.735, 1.794, 6.478], [5.092, 4.294, 8.585], [2.7, 3.778, 10.103], [4.495, 5.415, 10.541]], "Si": [[8.181, 5.061, 6.229], [0.211, 0.378, 10.24], [1.001, 1.92, 2.293], [2.48, 9.441, 6.484], [3.624, 6.559, 0.716], [6.888, 0.75, 3.832], [8.419, 10.367, 7.653], [1.465, 8.385, 0.723], [5.623, 7.401, 2.706], [2.787, 0.159, 9.99], [8.764, 7.767, 6.108], [1.74, 2.926, 9.111], [10.047, 3.651, 4.249], [9.566, 9.899, 4.533], [4.377, 4.979, 4.424], [1.813, 5.654, 3.28], [1.923, 8.883, 3.771], [2.206, 7.138, 8.764], [4.062, 9.184, 1.799], [5.194, 1.319, 1.022], [9.054, 3.709, 1.366], [6.91, 3.542, 4.865], [3.363, 1.521, 7.306], [10.532, 6.86, 4.586], [7.926, 1.555, 10.017], [5.53, 5.109, 7.238], [6.183, 1.099, 6.193], [10.594, 6.185, 10.589], [0.084, 5.795, 7.454], [5.632, 0.103, 8.893], [2.847, 4.681, 7.102], [6.268, 8.127, 7.51], [3.094, 3.88, 1.098], [4.913, 9.197, 4.836], [1.279, 0.993, 4.955], [9.316, 3.372, 8.28], [9.238, 1.218, 2.159]]}}, "structure_relaxed_by_dft": {"cubic_cell_side_angstrom": 10.542, "positions_angstrom": {"B": [[5.314, 2.805, 2.724], [9.646, 1.544, 6.115], [3.941, 4.801, 9.273], [7.518, 5.763, 2.293]], "N": [[9.217, 8.209, 4.492], [2.182, 0.578, 6.348], [10.182, 6.945, 6.281], [3.11, 5.662, 8.396], [3.976, 0.037, 0.745], [2.211, 8.292, 7.543], [1.457, 7.234, 3.946], [0.725, 9.999, 4.328], [6.261, 0.957, 10.229], [2.64, 5.486, 1.74], [9.298, 0.119, 6.136], [8.482, 4.189, 4.802], [8.528, 0.227, 3.328], [7.915, 8.64, 7.32], [7.718, 4.492, 2.0], [0.005, 2.168, 5.161], [2.402, 8.891, 2.112], [5.146, 8.963, 3.142], [0.153, 0.753, 1.379], [7.225, 6.992, 2.627], [6.055, 10.35, 5.023], [3.907, 0.519, 8.588], [4.766, 7.608, 1.217], [0.534, 6.381, 8.953], [5.46, 3.717, 3.862], [6.647, 4.225, 6.445], [8.432, 2.092, 0.934], [10.015, 2.831, 2.675], [5.97, 1.459, 2.582], [1.568, 1.379, 9.625], [2.638, 7.488, 10.294], [4.183, 5.044, 6.107], [6.824, 0.598, 7.68], [7.167, 1.897, 5.051], [3.204, 9.157, 4.909], [4.503, 2.896, 1.504], [1.364, 9.647, 10.148], [0.184, 5.191, 3.871], [2.586, 3.004, 7.508], [0.13, 7.4, 1.065], [9.134, 4.916, 7.559], [9.118, 0.366, 9.298]], "O": [[5.678, 9.003, 8.758], [2.785, 4.6, 4.079], [1.833, 3.066, 1.4], [9.901, 4.735, 0.425], [1.259, 5.055, 6.613], [5.315, 8.233, 6.167], [7.605, 6.562, 5.852], [4.765, 6.368, 3.728], [9.152, 2.236, 7.157], [6.006, 6.486, 7.917], [8.03, 3.007, 9.217], [1.969, 1.623, 3.509], [0.211, 3.434, 8.904], [4.729, 1.76, 6.394], [4.979, 4.154, 8.573], [2.859, 3.718, 9.92], [4.355, 5.23, 0.051]], "Si": [[8.094, 5.06, 6.222], [0.22, 0.386, 10.171], [1.038, 1.996, 2.211], [2.438, 9.392, 6.422], [3.608, 6.535, 0.724], [6.891, 0.717, 3.818], [8.399, 10.31, 7.641], [1.47, 8.353, 0.712], [5.635, 7.357, 2.687], [2.783, 0.157, 9.918], [8.685, 7.748, 6.071], [1.731, 2.9, 8.985], [9.987, 3.657, 4.239], [9.545, 9.861, 4.511], [4.353, 4.947, 4.411], [1.789, 5.643, 3.282], [1.95, 8.845, 3.743], [2.197, 7.09, 8.711], [4.079, 9.122, 1.766], [5.184, 1.302, 1.032], [8.97, 3.706, 1.367], [6.861, 3.515, 4.886], [3.36, 1.511, 7.226], [10.471, 6.857, 4.573], [7.887, 1.546, 9.973], [5.451, 5.055, 7.292], [6.188, 1.067, 6.165], [10.513, 6.183, 0.009], [0.046, 5.798, 7.43], [5.609, 0.104, 8.855], [2.787, 4.68, 7.015], [6.227, 8.052, 7.523], [3.19, 3.941, 1.045], [4.922, 9.121, 4.826], [1.292, 1.021, 4.89], [9.26, 3.392, 8.254], [9.23, 1.228, 2.143]]}}, "notes_on_the_results": {"known_limit": "Over the 6 cells of amorphous Si₉₁B₉ oxynitride with 71% N, 3 of the 22 B atoms have only two neighbours. The learned potential's fast quench often leaves such atoms, so boron's coordination here, and the properties that depend on it, needn't be a real glass's."}, "run_times": ["melt and quench on the learned potential PET-MAD-S 1.6 (with VASP's single points, to correct its pressure), 6 runs (98 to 100 atoms): 4,266 to 7,765 s each on 4 vCPUs (AMD EPYC).", "r²SCAN+rVV10 relaxation in VASP, 6 runs (98 to 100 atoms): 158 to 350 s each on 16 vCPUs (AMD EPYC).", "r²SCAN response to a field in VASP, 4 runs (98 to 100 atoms): 655 to 765 s each on 16 vCPUs (AMD EPYC).", "r²SCAN+rVV10 force constants in VASP, 4 runs (98 to 100 atoms): 368 to 587 s each on 16 vCPUs (AMD EPYC, Intel Xeon).", "r²SCAN+rVV10 elastic constants in VASP, 6 runs (98 to 100 atoms): 485 to 1,038 s each on 16 vCPUs (AMD EPYC, Intel Xeon).", "HSE06 levels in VASP, 4 runs (98 to 100 atoms): 64 to 117 s each on 16 vCPUs (AMD EPYC, Intel Xeon).", "r²SCAN optical spectrum in VASP, 4 runs (98 to 100 atoms): 381 to 942 s each on 16 vCPUs (AMD EPYC)."]}